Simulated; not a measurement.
{"formula": "Y6TaO12", "space_group": "R-3", "property": "shifts of the vibrations at Γ with pressure", "method": {"name": "harmonic modes at Γ, from force constants by displacements in r²SCAN, in cells with 2% less and more volume, with the shape and atoms relaxed, in the same magnetic order", "program": "The DFT code, with our own scripts for the modes and their slopes", "known_error": "In our only test on a metal, Sb, the slope was nearly twice the measured one, while in 14 insulators without moments, half of 62 measured slopes, all under 10 cm⁻¹ per GPa, were met within 0.4."}, "notes": ["A Grüneisen parameter is −d ln ν/d ln V, and a slope is that times the frequency over the bulk modulus, both at zero pressure and 0 K.", "In our tests, two codes' Grüneisen parameters differed by up to 0.15 for lines above 170 cm⁻¹, and mostly by up to 0.4 for those from 90 to 150, and none under 90 was compared. For a line near 90 cm⁻¹ that pressure softens fast, they were −5.9 and −4.4.", "In our tests on 20 non-magnetic metals in r²SCAN, 1.5 times the k-points along each axis changed the highest line's Grüneisen parameter by 3% or less in 18, and by 10 and 14% in the other two.", "The k-points can move a metal's low modes far: in our tests a denser mesh raised one by half in one metal, and made a large imaginary one real in another.", "The values leave out spin–orbit coupling.", "The remaining notes are on the crystal's structure and ground state.", "r²SCAN can give a metal moments that are too large, or that the real one lacks, and can choose the wrong order."], "caution": "Some of these results are doubtful; see the notes after them.", "values": {"highest_mode_slope_cm-1_per_GPa": 5.2, "highest_mode_gruneisen_parameter": 1.12, "least_gruneisen_parameter_of_modes_from_50_cm-1": 1.03, "modes": [{"frequency_cm-1": 87, "symmetry": "Eg", "allowed_in": "Raman", "gruneisen_parameter": 1.6, "slope_cm-1_per_GPa": 0.8, "kinetic_energy_and_motion": "Y 80%, O 20%"}, {"frequency_cm-1": 127, "symmetry": "Au", "allowed_in": "infrared", "gruneisen_parameter": 2.0, "slope_cm-1_per_GPa": 1.6, "kinetic_energy_and_motion": "Y 74%, Ta 22%"}, {"frequency_cm-1": 129, "symmetry": "Eg", "allowed_in": "Raman", "gruneisen_parameter": 1.3, "slope_cm-1_per_GPa": 1.0, "kinetic_energy_and_motion": "Y 89%"}, {"frequency_cm-1": 134, "symmetry": "Eu", "allowed_in": "infrared", "gruneisen_parameter": 1.7, "slope_cm-1_per_GPa": 1.4, "kinetic_energy_and_motion": "Y 53%, Ta 39%"}, {"frequency_cm-1": 152, "symmetry": "Ag", "allowed_in": "Raman", "gruneisen_parameter": 2.1, "slope_cm-1_per_GPa": 1.9, "kinetic_energy_and_motion": "Y 91%"}, {"frequency_cm-1": 154, "symmetry": "Eu", "allowed_in": "infrared", "gruneisen_parameter": 2.2, "slope_cm-1_per_GPa": 2.1, "kinetic_energy_and_motion": "Y 81%"}, {"frequency_cm-1": 161, "symmetry": "Ag", "allowed_in": "Raman", "gruneisen_parameter": 1.5, "slope_cm-1_per_GPa": 1.5, "kinetic_energy_and_motion": "Y 97%"}, {"frequency_cm-1": 164, "symmetry": "Au", "allowed_in": "infrared", "gruneisen_parameter": 1.1, "slope_cm-1_per_GPa": 1.1, "kinetic_energy_and_motion": "Ta 51%, Y 43%"}, {"frequency_cm-1": 186, "symmetry": "Eu", "allowed_in": "infrared", "gruneisen_parameter": 2.42, "slope_cm-1_per_GPa": 2.8, "kinetic_energy_and_motion": "Y 52%, O 46%"}, {"frequency_cm-1": 202, "symmetry": "Eg", "allowed_in": "Raman", "gruneisen_parameter": 1.8, "slope_cm-1_per_GPa": 2.2, "kinetic_energy_and_motion": "Y 96%"}, {"frequency_cm-1": 202, "symmetry": "Ag", "allowed_in": "Raman", "gruneisen_parameter": 2.53, "slope_cm-1_per_GPa": 3.1, "kinetic_energy_and_motion": "Y 81%, O 19%"}, {"frequency_cm-1": 228, "symmetry": "Au", "allowed_in": "infrared", "gruneisen_parameter": 1.49, "slope_cm-1_per_GPa": 2.1, "kinetic_energy_and_motion": "Y 81%, O 18%"}, {"frequency_cm-1": 247, "symmetry": "Eg", "allowed_in": "Raman", "gruneisen_parameter": 2.29, "slope_cm-1_per_GPa": 3.5, "kinetic_energy_and_motion": "O 89%"}, {"frequency_cm-1": 256, "symmetry": "Eu", "allowed_in": "infrared", "gruneisen_parameter": 1.97, "slope_cm-1_per_GPa": 3.1, "kinetic_energy_and_motion": "O 54%, Y 29%, Ta 17%"}, {"frequency_cm-1": 277, "symmetry": "Au", "allowed_in": "infrared", "gruneisen_parameter": 1.96, "slope_cm-1_per_GPa": 3.3, "kinetic_energy_and_motion": "O 77%, Y 22%"}, {"frequency_cm-1": 286, "symmetry": "Ag", "allowed_in": "Raman", "gruneisen_parameter": 1.61, "slope_cm-1_per_GPa": 2.8, "kinetic_energy_and_motion": "O 77%, Y 23%"}, {"frequency_cm-1": 307, "symmetry": "Eu", "allowed_in": "infrared", "gruneisen_parameter": 1.81, "slope_cm-1_per_GPa": 3.4, "kinetic_energy_and_motion": "O 80%"}, {"frequency_cm-1": 318, "symmetry": "Au", "allowed_in": "infrared", "gruneisen_parameter": 1.47, "slope_cm-1_per_GPa": 2.9, "kinetic_energy_and_motion": "O 93%"}, {"frequency_cm-1": 327, "symmetry": "Eg", "allowed_in": "Raman", "gruneisen_parameter": 1.61, "slope_cm-1_per_GPa": 3.2, "kinetic_energy_and_motion": "O 88%"}, {"frequency_cm-1": 339, "symmetry": "Eu", "allowed_in": "infrared", "gruneisen_parameter": 1.81, "slope_cm-1_per_GPa": 3.8, "kinetic_energy_and_motion": "O 94%"}, {"frequency_cm-1": 341, "symmetry": "Ag", "allowed_in": "Raman", "gruneisen_parameter": 1.63, "slope_cm-1_per_GPa": 3.4, "kinetic_energy_and_motion": "O 100%"}, {"frequency_cm-1": 347, "symmetry": "Eg", "allowed_in": "Raman", "gruneisen_parameter": 1.69, "slope_cm-1_per_GPa": 3.6, "kinetic_energy_and_motion": "O 92%"}, {"frequency_cm-1": 369, "symmetry": "Au", "allowed_in": "infrared", "gruneisen_parameter": 1.79, "slope_cm-1_per_GPa": 4.0, "kinetic_energy_and_motion": "O 94%"}, {"frequency_cm-1": 380, "symmetry": "Au", "allowed_in": "infrared", "gruneisen_parameter": 1.47, "slope_cm-1_per_GPa": 3.4, "kinetic_energy_and_motion": "O 90%"}, {"frequency_cm-1": 395, "symmetry": "Eu", "allowed_in": "infrared", "gruneisen_parameter": 1.45, "slope_cm-1_per_GPa": 3.5, "kinetic_energy_and_motion": "O 88%"}, {"frequency_cm-1": 402, "symmetry": "Ag", "allowed_in": "Raman", "gruneisen_parameter": 1.18, "slope_cm-1_per_GPa": 2.9, "kinetic_energy_and_motion": "O 99%"}, {"frequency_cm-1": 431, "symmetry": "Eg", "allowed_in": "Raman", "gruneisen_parameter": 1.03, "slope_cm-1_per_GPa": 2.7, "kinetic_energy_and_motion": "O 99%"}, {"frequency_cm-1": 435, "symmetry": "Ag", "allowed_in": "Raman", "gruneisen_parameter": 1.39, "slope_cm-1_per_GPa": 3.7, "kinetic_energy_and_motion": "O 98%"}, {"frequency_cm-1": 456, "symmetry": "Au", "allowed_in": "infrared", "gruneisen_parameter": 1.71, "slope_cm-1_per_GPa": 4.8, "kinetic_energy_and_motion": "O 99%"}, {"frequency_cm-1": 486, "symmetry": "Ag", "allowed_in": "Raman", "gruneisen_parameter": 1.4, "slope_cm-1_per_GPa": 4.2, "kinetic_energy_and_motion": "O 96%"}, {"frequency_cm-1": 499, "symmetry": "Eu", "allowed_in": "infrared", "gruneisen_parameter": 1.43, "slope_cm-1_per_GPa": 4.4, "kinetic_energy_and_motion": "O 98%"}, {"frequency_cm-1": 532, "symmetry": "Eg", "allowed_in": "Raman", "gruneisen_parameter": 1.3, "slope_cm-1_per_GPa": 4.2, "kinetic_energy_and_motion": "O 100%"}, {"frequency_cm-1": 536, "symmetry": "Au", "allowed_in": "infrared", "gruneisen_parameter": 1.15, "slope_cm-1_per_GPa": 3.8, "kinetic_energy_and_motion": "O 98%"}, {"frequency_cm-1": 557, "symmetry": "Eu", "allowed_in": "infrared", "gruneisen_parameter": 1.39, "slope_cm-1_per_GPa": 4.7, "kinetic_energy_and_motion": "O 99%"}, {"frequency_cm-1": 611, "symmetry": "Eg", "allowed_in": "Raman", "gruneisen_parameter": 1.41, "slope_cm-1_per_GPa": 5.3, "kinetic_energy_and_motion": "O 99%; stretches Ta–O"}, {"frequency_cm-1": 760, "symmetry": "Ag", "allowed_in": "Raman", "gruneisen_parameter": 1.12, "slope_cm-1_per_GPa": 5.2, "kinetic_energy_and_motion": "O 100%; stretches Ta–O"}], "bulk_modulus_GPa": 163, "percent_change_of_axes_for_1_percent_of_volume": {"a": 0.33, "c": 0.34}}, "structure": {"cell": {"a": 9.784, "c": 9.303}, "sites": [["Y", "18f", 0.049, 0.2601, 0.6499], ["Ta", "3a", 0, 0, 0], ["O", "18f", 0.0361, 0.223, 0.4004], ["O", "18f", 0.0397, 0.1917, 0.8888]], "relaxed_in": "r²SCAN", "starting_structure": "a calculated one from the Alexandria database"}, "ground_state": {"method": "r²SCAN", "program": "dft", "energy_above_hull_meV_per_atom": 25, "magnetic_order": "ferromagnetic"}, "notes_on_the_results": {"notes": ["In frozen waves, with the same functional and other k-points, the mode nearest to the one at 87 cm⁻¹ lies at 117, so that frequency is doubtful.", "If it's really a metal, free electrons largely hide the infrared lines.", "A separate calculation of its harmonic spectrum, by frozen waves, found no imaginary mode at its own wavevectors.", "The remaining notes are on the crystal's structure and ground state.", "The ground state's Fermi level lies about 0.1 eV below a gap of about 4.6 eV, with 1 hole between them for every 19 atoms. The crystal's carriers and moments are those of holes in its anions' p bands. A functional without exact exchange spreads such holes too far, and so can a hybrid on the same symmetric structure. A real crystal would probably trap them, on single anions or in bonds between two, and not be a magnetic metal."]}, "run_times": {"this_property": ["r²SCAN relaxation in a fixed cell, 5 runs (19 atoms, 325 k-points, spin-polarised): from 26 s to 47 s (both of those: 4 steps) on 16 vCPUs (AMD EPYC), summing to 2.6 min.", "r²SCAN finite-difference Γ-point phonons with their ground state, 3 runs (19 atoms, 325 k-points, spin-polarised): 27 to 29 min each on 16 vCPUs (AMD EPYC), summing to 85 min.", "Together these used 23 vCPU-hours."]}}